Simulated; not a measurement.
{"formula": "Sr8Ag2Ge", "space_group": "Cm", "property": "electric field gradients and quadrupole couplings", "method": {"name": "r²SCAN", "program": "dft", "known_error": "In our tests on 74 crystals, 83 quadrupole couplings of various elements lay typically 10% from the measured ones, and within 25% four times in five, though small ones can be far off."}, "notes": ["The gradients are for atoms at rest. Vzz is the tensor's principal value of largest size. A coupling is the size of eQVzz/h, for the isotope's tabulated quadrupole moment Q (Stone, IAEA, INDC(NDS)-0833, 2021). A site's number counts its element's sites in the structure's order."], "caution": "Some of these results are doubtful; see the notes after them.", "values": {"sites": {"Sr1": {"Vzz_1e21_V_per_m2": -2.42, "asymmetry": 0.25, "isotope": "87Sr", "quadrupole_coupling_size_MHz": 17.9, "highest_NQR_line_MHz": 2.96}, "Sr2": {"Vzz_1e21_V_per_m2": -4.32, "asymmetry": 0.4, "isotope": "87Sr", "quadrupole_coupling_size_MHz": 31.9, "highest_NQR_line_MHz": 5.24}, "Sr3": {"Vzz_1e21_V_per_m2": -6.81, "asymmetry": 0.2, "isotope": "87Sr", "quadrupole_coupling_size_MHz": 50.3, "highest_NQR_line_MHz": 8.35}, "Sr4": {"Vzz_1e21_V_per_m2": -3.76, "asymmetry": 0.57, "isotope": "87Sr", "quadrupole_coupling_size_MHz": 27.8, "highest_NQR_line_MHz": 4.5}, "Sr5": {"Vzz_1e21_V_per_m2": -6.81, "asymmetry": 0.5, "isotope": "87Sr", "quadrupole_coupling_size_MHz": 50.2, "highest_NQR_line_MHz": 8.2}, "Ag": {"Vzz_1e21_V_per_m2": -6.73, "asymmetry": 0.92}, "Ge": {"Vzz_1e21_V_per_m2": 2.93, "asymmetry": 0.41, "Vzz_axis": "at 47° to its shortest bond (to Sr)", "isotope": "73Ge", "quadrupole_coupling_size_MHz": 13.9, "highest_NQR_line_MHz": 2.29}}}, "structure": {"cell": {"a": 9.515, "b": 14.311, "c": 7.302, "beta": 111.5}, "sites": [["Sr", "2a", 0, 0, 0], ["Sr", "2a", 0.3081, 0, 0.6286], ["Sr", "4b", 0.1412, 0.306, 0.7846], ["Sr", "4b", 0.3628, 0.3716, 0.3941], ["Sr", "4b", 0.4392, 0.1336, 0.175], ["Ag", "4b", 0.1726, 0.1848, 0.3467], ["Ge", "2a", 0.6514, 0, 0.0251]], "relaxed_in": "r²SCAN", "starting_structure": "a calculated one from the Alexandria database"}, "ground_state": {"method": "r²SCAN", "program": "dft", "energy_above_hull_meV_per_atom": 104, "magnetic_order": "none", "kind_of_order_is_decided_in_this_method": false}, "notes_on_the_results": {"notes": ["By Löwdin's projections, Ge's p orbital along the axis of Vzz holds 1.11 electrons, and the two across it 1.17 each on average. These counts move charge from anions to cations, so they compare only between sites with like neighbours, and to about 0.03 electron. In our tests an imbalance of under 0.2 electron followed the gradient poorly.", "At Sr1, Sr2, Sr3, Sr4, Sr5 and Ag, a coarser mesh of k-points may change the gradient by up to a quarter, or by 0.04 × 10²¹ V/m² where it is small.", "Where the asymmetry is near 1, Vzz's sign and axis say little.", "The remaining notes are on the crystal's structure and ground state.", "A rougher run with a net moment of 1 μB held in the primitive cell lay 6.2 meV per atom lower, so a state with moments probably lies lower."]}, "run_times": {"this_property": ["r²SCAN single point with electric field gradients, 2 runs (11 atoms): 24 s (192 k-points) and 38 s (480 k-points) on 16 vCPUs.", "r²SCAN single point (11 atoms, 192 k-points): 23 s on 16 vCPUs (AMD EPYC).", "Together these used 23 vCPU-minutes."]}}